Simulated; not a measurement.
{"formula": "BaAg2BiP", "space_group": "P4/nmm", "property": "relaxed structure and formation energy", "method": {"name": "r²SCAN+rVV10", "program": "our DFT code"}, "notes": ["A learned potential took the relaxation's first steps, and DFT finished it. No distortion of lower symmetry was looked for, except any that an order of spins or orbitals brings, so the crystal may be unstable against one.", "The values with spin–orbit coupling rest on a further run, with no atom moved. All the others leave it out. In our tests on six compounds, our DFT code and VASP differed by 0.01 eV per atom on average in the coupling's effect on the formation energy.", "The hull is built from a list of measured and predicted phases of these elements, in the same method. Most of those were relaxed by a learned potential and then loosely by DFT, which in a few left the potential's cell as it was.", "In our tests the cohesive energies of 22 transition metals missed by 0.4 eV per atom on average, and a compound carries its elements' errors in proportion.", "Without spin–orbit coupling, which lowers free atoms of Tl, Pb, Bi and Po, the cohesive energy is too high.", "The states at the Fermi level are averaged over about 0.1 eV.", "A label such as Ag1 counts that element's sites, in the structure's order.", "The formation energy is relative to bcc Ba, fcc Ag, rhombohedral Bi and black P (measured enthalpies usually start from red P or else from white P, which lies higher).", "Our list of phases has no other structure of this formula, so none was compared."], "values": {"formation_energy_eV_per_atom": -0.513, "energy_above_hull_meV_per_atom": 37, "cohesive_energy_eV_per_atom": 3.44, "band_gap_eV": 0.0, "states_at_fermi_level_per_eV_per_atom": 0.24, "unenhanced_sommerfeld_coefficient_mJ_per_K2_per_mol_of_atoms": 0.57, "density_g_per_cm3": 7.94, "volume_Å3_per_atom": 24.81, "magnetic_order": "none", "formation_energy_with_spin_orbit_eV_per_atom": -0.501, "band_gap_with_spin_orbit_eV": 0.0, "states_at_fermi_level_with_spin_orbit_per_eV_per_atom": 0.26, "dimensions_of_bonding": 3, "is_polar": false, "nearest_neighbours_Å": {"Ag–P": 2.45, "Ag–Bi": 3.0, "Ba–Ag": 3.4}, "neighbours": {"Ba": "8 Ag (4 at 3.40 and 4 at 3.56 Å), 5 P (4 at 3.47 and 1 at 3.86 Å) and 4 Bi at 4.00 Å", "Ag1": "4 P at 2.70 Å, 4 Ag at 3.29 Å and 4 Ba at 3.40 Å [AgP₄ tetrahedron, angles 105 to 119°]", "Ag2": "1 P at 2.45 Å, 4 Bi at 3.00 Å and 4 Ba at 3.56 Å", "Bi": "4 Ag at 3.00 Å, 4 Bi at 3.29 Å and 4 Ba at 4.00 Å [distorted cuboctahedron]", "P": "5 Ag (1 at 2.45 and 4 at 2.70 Å) and 4 Ba at 3.47 Å"}, "lowest_mixture_of_other_formulas": [{"formula": "Ag", "share_of_atoms": 0.4}, {"formula": "BaBi2", "space_group": "P2_1/m", "share_of_atoms": 0.3, "formation_energy_eV_per_atom": -0.817, "structure_is_by_analogy": true}, {"formula": "BaP2", "space_group": "P2_1/c", "share_of_atoms": 0.3, "formation_energy_eV_per_atom": -1.016, "structure_is_from": "the Materials Project"}], "energy_above_that_mixture_meV_per_atom": 37}, "structure": {"origin_choice": 2, "cell": {"a": 4.65, "c": 11.474}, "sites": [["Ba", "2c", 0.25, 0.25, 0.2159], ["Ag", "2a", 0.75, 0.25, 0], ["Ag", "2c", 0.25, 0.25, 0.6659], ["Bi", "2b", 0.75, 0.25, 0.5], ["P", "2c", 0.25, 0.25, 0.8797]], "relaxed_in": "r²SCAN+rVV10", "before_relaxation": {"source": "a calculated one from the Open Quantum Materials Database", "space_group": "P4/nmm", "origin_choice": 2, "cell": {"a": 4.708, "c": 11.667}, "sites": [["Ba", "2c", 0.25, 0.25, 0.2163], ["Ag", "2a", 0.75, 0.25, 0], ["Ag", "2c", 0.25, 0.25, 0.6673], ["Bi", "2b", 0.75, 0.25, 0.5], ["P", "2c", 0.25, 0.25, 0.8802]]}}, "notes_on_the_results": {"notes": ["Through its 5 P, Ba shares faces with 4 Ag, edges with 8 Ba, and corners with 4 Ba (Ba–P–Ba 143°) and 13 Ag. Through its 4 P, Ag1 shares faces with 4 Ba, edges with 4 Ag, and corners with 8 Ba and 8 Ag (Ag–P–Ag 119 to 121°). Through its 1 P, Ag2 shares corners with 5 Ba and 4 Ag (Ag–P–Ag 121°). That count leaves out Bi.", "No lower state came from starting with parallel spins.", "Its electrons could fill whole bands, but these overlap the next by at least 1.08 eV."], "on_the_method": {"known_error": "On compounds with a large volume per atom in our tests, it missed measured formation enthalpies by 0.06 eV per atom and volumes by 1.7% on average. Its competing phases and elements may have used any of our builds. Put on one zero, their energies agreed within 0.13 meV per atom in nine of ten, but about one magnetic run in fifty ended in another state."}}, "run_times": {"relaxation_and_ground_state": ["The learned potential PET-MAD, first guess at the structure, which DFT may not use (10 atoms): 12 s on 4 vCPUs (AMD EPYC).", "Our DFT code, r²SCAN+rVV10 single point, 5 runs (10 atoms): from 8 s (128 k-points, light settings) to 17 s (384 k-points) on 4 vCPUs (AMD EPYC), summing to 64 s.", "Our DFT code, r²SCAN+rVV10 relaxation (10 atoms, 144 k-points, 5 steps): 15 s on 16 vCPUs (AMD EPYC).", "Our DFT code, r²SCAN+rVV10 single point with band energies (10 atoms, 196 k-points, bands at 101 k-points): 13 s on 16 vCPUs (AMD EPYC).", "Our DFT code, r²SCAN+rVV10 single point with density of states (10 atoms, 147 k-points, 1,176-point k-mesh for the density of states): 8 s on 16 vCPUs (AMD EPYC).", "Our DFT code, r²SCAN+rVV10+SOC single point with density of states (10 atoms, 147 k-points, 1,176-point k-mesh for the density of states): 52 s on 16 vCPUs (AMD EPYC).", "Together these used 29 vCPU-minutes."]}}